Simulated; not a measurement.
{"series": "Core levels after a step on bare Al(111): MF₆ dissociates at its bond to F", "what_changes": "the central atom M", "about": "These values are gathered from the members' own records, and the series may have further members that aren't given here. A pair of members is compared in the methods that have both. The methods disagree on it if two put it in opposite orders, each by more than any stated margin, and it's otherwise too close to tell if one is within that margin. Signs are counted likewise. A percentage is null where the mean size is within the margin. Agreement between methods doesn't show that they're right.", "quantities": [{"quantity": "F 1s binding energy from the Fermi level, in eV", "methods_and_checks": ["Plane-wave PAW DFT in VASP 6.6.1, as the difference of total energies with and without a core hole, corrected on a surface for the hole's periodic images. Each functional takes the same structure, which r²SCAN+rVV10 in our DFT code relaxed, mostly from a learned potential's proposal. Each element's binding energies are tied to one measured line, so the functionals' agreement on their size shows little, and it's their changes between members that test them. The runs have a frozen core, and on our test molecules r²SCAN's 2p shifts of Al, Si, P and S were on average 6 to 7% larger than all-electron PySCF's, by up to 0.6 eV, and some metals' were off by as large a share or more. A small shift whose initial- and final-state parts nearly cancel can be off by a larger one. A member with unlike atoms of an element gives the sort that its note names. Unless the quantity names an element, that atom can be of another element from one member to the next, as the one that binds comes first. Outside metals each face has its own zero, its vacuum level, so a change of binding energy between faces includes that of their potentials, and spectra wouldn't show it as it stands. Members can differ in their site and coverage, and their own records have the known errors."], "members": [{"member": "Mo", "note": "1s of F, bonded to 2 Al of the surface; its sort is unchecked against measurements", "r²SCAN": 686.11, "RPBE": 685.92, "PBEsol": 686.04}, {"member": "W", "note": "1s of F, bonded to Al of the surface; its sort is unchecked against measurements", "r²SCAN": 683.65, "RPBE": 683.64, "PBEsol": 683.76}], "agreement": {"margin": 0.1, "all methods": {"on_each_member's_sign": {"agree": 2, "disagree": 0}, "on_each_pair's_order": {"agree": 1, "disagree": 0}}, "RPBE against r²SCAN": {"on_each_member's_sign": {"agree": 2, "disagree": 0}, "on_each_pair's_order": {"agree": 1, "disagree": 0}, "mean_difference": -0.1, "mean_absolute_difference_as_percent_of_the_mean_size": 0.0, "mean_absolute_difference_in_changes_between_members_as_percent_of_their_mean_size": 7.3}, "PBEsol against r²SCAN": {"on_each_member's_sign": {"agree": 2, "disagree": 0}, "on_each_pair's_order": {"agree": 1, "disagree": 0}, "mean_difference": 0.02, "mean_absolute_difference_as_percent_of_the_mean_size": 0.0, "mean_absolute_difference_in_changes_between_members_as_percent_of_their_mean_size": 7.3}}}, {"quantity": "shift from the substrate's own line, of a surface atom that the species has changed, in eV", "methods_and_checks": ["Plane-wave PAW DFT in VASP 6.6.1, as the difference of total energies with and without a core hole, corrected on a surface for the hole's periodic images. Each functional takes the same structure, which r²SCAN+rVV10 in our DFT code relaxed, mostly from a learned potential's proposal. Each element's binding energies are tied to one measured line, so the functionals' agreement on their size shows little, and it's their changes between members that test them. The runs have a frozen core, and on our test molecules r²SCAN's 2p shifts of Al, Si, P and S were on average 6 to 7% larger than all-electron PySCF's, by up to 0.6 eV, and some metals' were off by as large a share or more. A small shift whose initial- and final-state parts nearly cancel can be off by a larger one. A member with unlike atoms of an element gives the sort that its note names. Unless the quantity names an element, that atom can be of another element from one member to the next, as the one that binds comes first. Outside metals each face has its own zero, its vacuum level, so a change of binding energy between faces includes that of their potentials, and spectra wouldn't show it as it stands. Members can differ in their site and coverage, and their own records have the known errors."], "members": [{"member": "Mo", "note": "2p3/2 of surface Al bonded to 3 Al, and to 2 F of the species; its sort is unchecked against measurements", "r²SCAN": 1.24, "RPBE": 1.22, "PBEsol": 1.2}, {"member": "W", "note": "2p3/2 of surface Al bonded to 8 Al, and to F of the species; its sort is unchecked against measurements", "r²SCAN": 0.21, "RPBE": 0.25, "PBEsol": 0.23}], "agreement": {"margin": 0.1, "all methods": {"on_each_member's_sign": {"agree": 2, "disagree": 0}, "on_each_pair's_order": {"agree": 1, "disagree": 0}}, "RPBE against r²SCAN": {"on_each_member's_sign": {"agree": 2, "disagree": 0}, "on_each_pair's_order": {"agree": 1, "disagree": 0}, "mean_difference": 0.01, "mean_absolute_difference_as_percent_of_the_mean_size": 4.1, "mean_absolute_difference_in_changes_between_members_as_percent_of_their_mean_size": 5.8}, "PBEsol against r²SCAN": {"on_each_member's_sign": {"agree": 2, "disagree": 0}, "on_each_pair's_order": {"agree": 1, "disagree": 0}, "mean_difference": -0.01, "mean_absolute_difference_as_percent_of_the_mean_size": 4.1, "mean_absolute_difference_in_changes_between_members_as_percent_of_their_mean_size": 5.8}}}]}